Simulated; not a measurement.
{"formula": "Sr3In4Sn2", "space_group": "C2/m", "property": "plasma frequency and Fermi velocity", "method": {"name": "r²SCAN", "program": "The DFT code and BoltzTraP2 26.3.1", "known_error": "In our tests on 28 metals, its plasma frequencies missed the measured ones by 13% in the median and were mostly too high, most of all in the magnets Fe and FeSn, at 1.7 and 2.6 times the measured."}, "notes": ["BoltzTraP2 interpolated the bands from 614 irreducible k-points. The sums over the Fermi surface are at 300 K, without spin–orbit coupling. The plasma frequency is Drude's, unscreened. All electrons are taken to have one mean free path λ, which isn't calculated. Correlations that make electrons heavier are left out."], "values": {"plasma_frequency_eV": 1.7, "rms_fermi_velocity_1e5_m_per_s": 4.07, "resistivity_times_mean_free_path_1e-16_ohm_m2": 75.1, "lowest_plasma_frequency_eV": 1.41, "highest_plasma_frequency_eV": 1.85, "resistivity_times_mean_free_path_along_best_axis_1e-16_ohm_m2": 65.2, "resistivity_times_mean_free_path_along_worst_axis_1e-16_ohm_m2": 100}, "structure": {"cell": {"a": 12.585, "b": 4.835, "c": 9.601, "beta": 106.35}, "sites": [["Sr", "2a", 0, 0, 0], ["Sr", "4i", 0.3148, 0, 0.3517], ["In", "4i", 0.0021, 0, 0.3457], ["In", "4i", 0.2464, 0, 0.917], ["Sn", "4i", 0.387, 0, 0.7181]], "relaxed_in": "r²SCAN", "starting_structure": "a calculated one from the Alexandria database"}, "ground_state": {"method": "r²SCAN", "program": "dft", "energy_above_hull_meV_per_atom": 27, "magnetic_order": "none"}, "notes_on_the_results": {"notes": ["The plasma frequency is 1.85 eV along b, 1.80 at 17° from [10−1] and 1.41 along [101], with a root mean square of 1.70. On their own k-mesh, these sums have 0.21 states per eV and atom at the Fermi level.", "The resistivity times λ is 65.2 × 10⁻¹⁶ Ω m² at 18° from c, 68.2 along b and 100 at 18° from the normal to the bc plane, with a harmonic mean of 75.1."]}, "run_times": {"this_property": ["r²SCAN single point with band energies, 5 runs (9 atoms, 192 k-points): from 13 s (bands at 82 k-points) to 26 s (bands at 614 k-points) on 16 vCPUs (AMD EPYC), summing to 1.7 min.", "BoltzTraP2, band interpolation and Boltzmann transport, 3 runs (9 atoms, 5 bands): from 2 s (209 irreducible k-points) to 4 s (614 irreducible k-points) on 4 vCPUs (AMD EPYC), summing to 9 s.", "Together these used 28 vCPU-minutes."]}}